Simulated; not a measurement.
{"reaction": "Sn(OSiMe3)4 → Sn(OSiMe3)3 + OSiMe3", "what": "Loss of OSiMe3 from tetrakis(trimethylsiloxo)tin as a radical, in the gas", "ligands": {"OSiMe3": "trimethylsiloxo"}, "about": "Each species is calculated as one uncharged molecule in vacuum, in its lowest form found, whatever its form in a real solid, liquid or vapour. Molecules are chosen to fill series, and some have never been made.", "series": ["Loss of OSiMe3 from M(OSiMe3)4 as a radical, in the gas", "Loss of X from SnX4 as a radical, in the gas", "Loss of OSiMe3 from Sn(OSiMe3)Z3 as a radical, in the gas"], "method": {"program": "The DFT code, in Gaussian basis sets, with all electrons and scalar relativity (X2C).", "structures": "Shapes, conformers and spins were searched with the learned potential OrbMol-v2. The lowest few of each spin were then relaxed in PBE0-D3(BJ), which also gave the harmonic vibrations. That used x2c-TZVPPall on C and H, and the energies' basis on other atoms.", "energies": "Single points on those structures, each with a search for lower electronic states, in x2c-TZVPPall (quadruple zeta from K on) with added diffuse functions, and with no counterpoise correction. Open shells are unrestricted, and so is a singlet where that lowers it. Each species has the spin that is lowest in ωB97M-V, which is the main method. ωB97M(2) is a double hybrid.", "thermal_terms": "An ideal gas at 1 bar, of rigid rotors with PBE0-D3(BJ)'s unscaled harmonic vibrations. The entropy of modes under about 100 cm⁻¹ is damped by Grimme's formula. Only one conformer counts, so entropies and free energies of floppy molecules are rough. All the methods share these terms, and the spin–orbit shift.", "charges_and_bond_orders": "Intrinsic charges and spin populations come from the DFT code's own form of intrinsic atomic orbitals, and bond orders are Wiberg–Mayer indices in similar orbitals.", "spin_orbit_coupling": "Its shift is that of self-consistent two-component PBE0, in a triple-zeta basis with spin–orbit core potentials on heavy atoms. A light degenerate radical has its first-order lowering instead, and a free F, Cl or Br atom has its hydride's shift plus that lowering (an atom's from the DFT code's built-in PBE atom)."}, "check_against_measurements": "This reaction counts as unchecked, as the check had too few cases like it. On 36 measured main-group bond enthalpies (nearly all to H, halogens or alkyls, and none of them to Ga or In), ωB97M-V is off by a mean of 10 kJ/mol (3.1%), and passes the marks that were set beforehand.", "check_of_the_search": "Of 139 random reactions that were searched again, with 2.5 times the effort and other random starts, 0 of 263 species and 2 of 32 saddles came out over 4 kJ/mol lower. The largest fall in a barrier was 41 kJ/mol (13%). The reaction enthalpies moved by a mean of 0.1 kJ/mol (0.04%). That leaves out 1 whose repeat hadn't ended.", "products_less_reactants": {"enthalpy_at_298_K_kJ_per_mol": {"ωB97M-V": 399.5, "PBE0-D3(BJ)": 384.5, "r²SCAN-D4": 372.2, "ωB97M(2)": 407.5}, "agreement": "The 4 values agree on its sign. They span 35 kJ/mol, or 9% of ωB97M-V's.", "its_parts_kJ_per_mol": {"ωB97M-V electronic energy": 409.1, "spin–orbit shift": -0.9, "PBE0-D3(BJ) zero-point energy": -9.4, "heating to 298 K": 0.7}, "PBE0-D3(BJ)_entropy_at_298_K_J_per_mol_K": 195, "ωB97M-V_Gibbs_energy_at_1_bar_kJ_per_mol": {"298 K": 341, "500 K": 299, "700 K": 257}, "D3(BJ)_dispersion's_part_of_PBE0's_value_kJ_per_mol": 25.6}, "the_broken_bond_in_PBE0-D3(BJ)": {"ligand": "OSiMe3", "distances_Å": {"Sn–O": 1.932}, "bond_order": 0.72, "relaxed_force_constant_N_per_m": 353, "ligand's_intrinsic_charge_e": -0.47, "ligand's_Bader_charge_e": -0.64, "electronic_energy_to_part_the_unrelaxed_fragments_kJ_per_mol": 414, "their_relaxation_afterwards_kJ_per_mol": {"the rest": -19, "the ligand": -3}}, "ceilings_on_the_rate": {"method": "A rough ceiling, as no path was searched: the equilibrium constant, times the rate at which the two products would rejoin if every collision of hard spheres 5 Å across did so, and at most kT/h. A barrier to rejoining, a change of spin or the need to line up makes the real rate lower, perhaps by powers of ten. It's the forward rate alone, in the high-pressure limit, so a small molecule at a reactor's pressure can be far slower, and a surface far faster. The rates aren't checked against measurements, and an error of 10 kJ/mol changes one 8-fold at 300 °C. The methods share their entropies, whose error can be tenfold too, and isn't in the spread.", "200 °C": {"log10_of_the_rate_per_s": {"ωB97M-V": -24.0, "PBE0-D3(BJ)": -22.3, "r²SCAN-D4": -21.0, "ωB97M(2)": -24.8}, "spread_across_methods_in_powers_of_ten": 3.9, "in_ωB97M-V": {"set_by": "the products' parting", "ΔH_kJ_per_mol": 398, "log10_of_the_prefactor_of_exp(−ΔH/RT)_per_s": 20.0}}, "300 °C": {"log10_of_the_rate_per_s": {"ωB97M-V": -16.2, "PBE0-D3(BJ)": -14.8, "r²SCAN-D4": -13.7, "ωB97M(2)": -16.9}, "spread_across_methods_in_powers_of_ten": 3.2, "in_ωB97M-V": {"set_by": "the products' parting", "ΔH_kJ_per_mol": 397, "log10_of_the_prefactor_of_exp(−ΔH/RT)_per_s": 19.9}}, "400 °C": {"log10_of_the_rate_per_s": {"ωB97M-V": -10.8, "PBE0-D3(BJ)": -9.6, "r²SCAN-D4": -8.7, "ωB97M(2)": -11.4}, "spread_across_methods_in_powers_of_ten": 2.7, "in_ωB97M-V": {"set_by": "the products' parting", "ΔH_kJ_per_mol": 396, "log10_of_the_prefactor_of_exp(−ΔH/RT)_per_s": 19.9}}}, "species": [{"species": "Sn(OSiMe3)4", "name": "tetrakis(trimethylsiloxo)tin", "formula": "C12H36O4Si4Sn", "spin": "singlet", "starts_relaxed": {"by the learned potential": 56, "by DFT, until clearly higher": 2}, "in_PBE0-D3(BJ)": {"bonds_to_the_centre": [{"ligand": "OSiMe3", "count": 4, "distances_Å": {"Sn–O": 1.929}, "bond_order": 0.73, "relaxed_force_constant_N_per_m": 357, "ligand's_intrinsic_charge_e": -0.47}], "angles_degrees": {"O–Sn–O": [109, 110]}, "centre's_charge_e": {"intrinsic": 1.85, "Bader": 2.54}, "dipole_moment_D": 0.37, "highest_filled_level_eV": -7.92, "orbital_gap_eV": 6.7, "zero_point_energy_kJ_per_mol": 1210.6, "entropy_at_298_K_J_per_mol_K": 944, "strongest_harmonic_infrared_bands_[cm⁻¹,km/mol]": [[854, 230], [864, 509], [926, 2336], [1273, 380], [3130, 196]], "atoms_Å": "Sn 0.000 0.000 0.000; C -2.246 1.183 2.767; Si -0.727 0.168 3.164; C 0.641 1.296 3.750; C -1.117 -1.137 4.437; O -0.231 -0.639 1.806; H -2.023 1.933 2.004; H -2.604 1.713 3.653; H -3.061 0.557 2.398; H 0.873 2.038 2.982; H 0.352 1.830 4.658; H 1.552 0.733 3.964; H -1.443 -0.684 5.377; H -0.238 -1.751 4.645; H -1.913 -1.797 4.086; C -0.033 2.422 -2.786; Si -0.269 3.068 -1.049; C -2.074 3.444 -0.756; C 0.788 4.573 -0.742; O 0.227 1.918 0.036; H -0.639 1.527 -2.952; H -0.336 3.167 -3.525; H 1.012 2.167 -2.977; H -2.241 3.828 0.253; H -2.443 4.189 -1.464; H -2.673 2.538 -0.878; H 1.843 4.351 -0.919; H 0.502 5.396 -1.401; H 0.685 4.915 0.290; C 4.086 -2.034 -1.081; Si 3.154 -0.507 -0.561; C 3.636 0.960 -1.613; C 3.459 -0.108 1.240; O 1.547 -0.834 -0.784; H 5.165 -1.890 -0.980; H 3.875 -2.278 -2.124; H 3.799 -2.891 -0.469; H 3.089 1.851 -1.299; H 4.704 1.175 -1.526; H 3.415 0.778 -2.667; H 3.120 -0.921 1.886; H 2.931 0.801 1.538; H 4.523 0.055 1.431; C -3.280 -1.894 -2.749; Si -2.454 -1.820 -1.080; C -3.724 -1.754 0.288; C -1.320 -3.281 -0.814; O -1.557 -0.427 -1.054; H -2.537 -1.926 -3.548; H -3.911 -2.781 -2.837; H -3.909 -1.015 -2.908; H -4.347 -0.861 0.204; H -4.381 -2.627 0.260; H -3.234 -1.736 1.264; H -0.527 -3.308 -1.564; H -1.872 -4.223 -0.871; H -0.850 -3.238 0.173"}}, {"species": "Sn(OSiMe3)3", "name": "tris(trimethylsiloxo)tin", "formula": "C9H27O3Si3Sn", "spin": "doublet", "⟨S²⟩_in_ωB97M-V": 0.754, "starts_relaxed": {"by the learned potential": 48, "by DFT, until clearly higher": 2}, "in_PBE0-D3(BJ)": {"bonds_to_the_centre": [{"ligand": "OSiMe3", "count": 3, "distances_Å": {"Sn–O": 1.957}, "bond_order": 0.77, "relaxed_force_constant_N_per_m": 300, "ligand's_intrinsic_charge_e": -0.46}], "angles_degrees": {"O–Sn–O": [105]}, "centre's_charge_e": {"intrinsic": 1.38, "Bader": 1.87}, "centre's_intrinsic_spin_population": 0.64, "dipole_moment_D": 0.58, "highest_filled_level_eV": -6.87, "orbital_gap_eV": 2.87, "zero_point_energy_kJ_per_mol": 905.8, "entropy_at_298_K_J_per_mol_K": 772, "strongest_harmonic_infrared_bands_[cm⁻¹,km/mol]": [[762, 132], [861, 460], [903, 1666], [965, 189], [1271, 350]], "atoms_Å": "Sn 0.000 0.000 0.000; C 4.349 -1.920 0.092; Si 2.638 -1.857 -0.649; C 2.697 -1.247 -2.415; C 1.831 -3.540 -0.595; O 1.766 -0.798 0.279; H 4.821 -0.935 0.071; H 4.989 -2.615 -0.458; H 4.309 -2.251 1.133; H 3.141 -0.251 -2.476; H 1.688 -1.202 -2.835; H 3.289 -1.916 -3.045; H 0.831 -3.492 -1.031; H 2.412 -4.274 -1.160; H 1.737 -3.903 0.431; C 0.259 -2.404 3.214; Si -0.425 -0.666 3.194; C -1.900 -0.523 4.328; C 0.917 0.538 3.685; O -0.970 -0.306 1.672; H 1.123 -2.476 2.551; H -0.487 -3.129 2.879; H 0.578 -2.690 4.220; H -1.628 -0.762 5.359; H -2.692 -1.211 4.021; H -2.308 0.489 4.311; H 1.770 0.455 3.007; H 1.277 0.337 4.697; H 0.554 1.569 3.659; C -3.674 -0.578 -0.911; Si -2.375 -1.860 -1.315; C -2.633 -2.555 -3.027; C -2.420 -3.219 -0.035; O -0.877 -1.153 -1.316; H -3.508 -0.168 0.088; H -4.677 -1.013 -0.928; H -3.656 0.245 -1.629; H -3.601 -3.055 -3.105; H -2.598 -1.764 -3.779; H -1.856 -3.284 -3.269; H -1.637 -3.958 -0.213; H -3.382 -3.738 -0.045; H -2.272 -2.800 0.963"}}, {"species": "OSiMe3", "name": "trimethylsiloxyl radical", "formula": "C3H9OSi", "smiles": "C[Si](C)(C)[O]", "spin": "doublet", "⟨S²⟩_in_ωB97M-V": 0.754}], "run_times": ["search over shapes, conformers and spins, with the learned potential OrbMol-v2, 3 runs (14 to 57 atoms): 21 to 832 s each on 4 vCPUs (AMD EPYC, Intel Xeon).", "PBE0-D3(BJ) relaxations and vibrations, in the DFT code (57 atoms): 1,621 s on 32 vCPUs (Intel Xeon).", "single points in four functionals, with PBE0's charges and bond orders, in the DFT code (57 atoms): 405 s on 32 vCPUs (AMD EPYC).", "PBE0-D3(BJ) relaxations and vibrations, in the DFT code (43 atoms): 4,953 s on 16 vCPUs (AMD EPYC).", "single points in four functionals, with PBE0's charges and bond orders, in the DFT code (43 atoms): 429 s on 16 vCPUs (AMD EPYC).", "PBE0-D3(BJ) relaxations and vibrations, in the DFT code (14 atoms): 65 s on 4 vCPUs (AMD EPYC).", "single points in four functionals, with PBE0's charges and bond orders, in the DFT code (14 atoms): 90 s on 4 vCPUs (AMD EPYC).", "PBE0 single points without and with spin–orbit coupling, in the DFT code, 2 runs (43 to 57 atoms): 78 to 481 s each on 16 vCPUs (AMD EPYC).", "PBE0 single points without and with spin–orbit coupling, in the DFT code (14 atoms): 49 s on 4 vCPUs (AMD EPYC).", "PBE0-D3(BJ) single points of the two unrelaxed fragments, in the DFT code (43 atoms): 30 s on 16 vCPUs (AMD EPYC)."]}